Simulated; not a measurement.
{"formula": "Hf2Au8Al", "space_group": "Immm", "property": "optical response and colour of a metal", "method": {"name": "r²SCAN", "program": "dft", "known_error": "In our tests on 21 metals, its reflectance near 633 nm missed the measured one by 4 percentage points in the median, but by 19 to 28 in copper, TiN and AuAl₂, and in an earlier test by 38 in VN."}, "notes": ["The spectrum is that of independent particles, without local fields or spin–orbit coupling. The free electrons' damping isn't calculated, but taken as 0.1 eV. The transitions between bands are smeared by 0.1 eV, and their lifetimes, which would smooth peaks and dips, are left out.", "A reflectance is a flat surface's at normal incidence, and the colour is that of its mirror reflection in daylight. They and ε are means over polarisations. The film is free-standing and has that mean ε, and the sunlight is AM1.5G. The sphere is far smaller than the wavelength, and a value for a range is a mean over photon energy.", "r²SCAN puts the filled d bands of Au too high, so any transitions from them begin too low, in a true metal by some tenths of an eV.", "The lowest plasmon is taken as the first energy at which ε₁ rises through zero with an ε₂ under 2, or under 5 if that zero is sharp. The strongest peak of energy loss can lie far higher. Over 8 eV ε₁ often grazes zero, so the plasmon can be many eV wide, and another zero could have counted. Its energy hasn't been tested against measurement."], "structure": {"cell": {"a": 4.737, "b": 6.642, "c": 12.623}, "sites": [["Hf", "4i", 0, 0, 0.2017], ["Au", "4g", 0, 0.2128, 0], ["Au", "4j", 0.5, 0, 0.3314], ["Au", "8l", 0, 0.2866, 0.3677], ["Al", "2c", 0.5, 0.5, 0]], "relaxed_in": "r²SCAN", "starting_structure": "a calculated one from the Alexandria database"}, "values": {"unscreened_plasma_energy_of_free_electrons_eV": 4.46, "least_unscreened_plasma_energy_over_polarisations_eV": 2.71, "polarisation_of_plasmon_and_onset": "along a", "lowest_plasmon_eV": 12.23, "interband_onset_eV": null, "reflectance_percent": {"450 nm": 53, "550 nm": 57, "633 nm": 55, "650 nm": 56}, "permittivity_at_633_nm": {"ε1": -3.2, "ε2": 20}, "interband_ε2": {"0.5 eV": 47, "0.75 eV": 44, "1 eV": 39, "1.25 eV": 34, "1.5 eV": 30, "2 eV": 20, "3 eV": 13, "5 eV": 8.8}, "plasmonic_quality_−ε1/ε2_at_633_nm": 0.16, "colour_CIELAB": {"L*": 80, "a*": -3, "b*": 3, "C*": 4}, "sunlight_absorbed_by_an_opaque_piece_percent": 40, "daylight_through_a_10_nm_film_percent": 22, "width_of_hyperbolic_range_eV": 0.0, "absorption_of_a_small_sphere_in_water_um2_per_um3": {"400 to 700 nm": 16, "700 to 1350 nm": 4.8}, "mean_interband_ε2_from_800_to_2500_nm": 39}, "ground_state": {"method": "r²SCAN", "program": "dft", "energy_above_hull_meV_per_atom": 57, "magnetic_order": "none"}, "notes_on_the_results": {"notes": ["The free electrons' plasma energy is 4.46 eV (5.6 along a, 4.5 along b and 2.7 along c). The plasmon is given for light polarised along a, where the crystal conducts best. That polarisation's ε₁ first rises through zero at 1.89 eV, but with an ε₂ of 11 that is too damped to count as a plasmon. The lowest zero that is sharp, or has little loss, is the plasmon at 12.23 eV.", "Up to 8 eV, the mean ε₂ of the transitions between bands has a local peak of 51 at 0.6 eV. For light polarised along a, the ε₂ of the transitions between bands is already over 1 at 0.3 eV, the lowest energy that is looked at, so no onset is given. A clear window, in which it stays under 1 just above the plasmon, is looked for only where the plasmon lies under 5 eV.", "At 633 nm, by axis, ε is 2.3 + 11i along a, −9.3 + 25i along b and −2.4 + 25i along c. Depending on the polarisation, it reflects 40% along a, 65% along b and 59% along c, a contrast of 25 points.", "The absorption of a small sphere of it in water has no strong, clear peak between 0.5 and 5 eV, but rises to 59 μm² per μm³ by 5 eV. The sphere's plasmon needs ε₁ near −3.5 and a small ε₂.", "From 2.98 eV to 4.44 eV, ε₁ is negative for one polarisation and positive for another, and that is the widest of several such stretches. But to count as hyperbolic it has to be larger in size than ε₂ in both, and no such range is 0.05 eV wide. Within that stretch it comes nearest at 3.52 eV, where ε is 1.3 + 12i along a, 0.45 + 10i along b and −2.1 + 10i along c."]}, "run_times": {"this_property": ["r²SCAN single point with independent-particle optics (11 atoms, 320 k-points, 160-point k-mesh for the optics, 175 bands, k·p interpolation between the k-points): 2.3 min on 4 vCPUs (Intel Xeon)."]}}